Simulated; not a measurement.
{"formula": "Ge(SeO3)2", "space_group": "P2_1/c", "property": "point defect", "of": {"defect": "interstitial Li"}, "method": {"name": "HSE06 supercell at one k-point, with the atoms held where r²SCAN left them after a search in PBEsol, and corrected for its size", "program": "VASP 6.6.1, with our DFT code for the band gap and the permittivities, and pydefect 0.10.1 for the correction", "known_error": "This sort of defect wasn't checked systematically, but donors' levels deeper than 0.1 eV were 0.3 eV from measured ones on average, and anion vacancies' 0.5 eV."}, "notes": ["Charges from +1 to −1 were calculated, in a supercell of 72 atoms whose images lie 10.1 Å apart. There, at one mean-value k-point, away from Γ, VASP relaxed seven defect structures with PBEsol, and then, with r²SCAN, the best at each charge that the defect held. A relaxation stops, often at its first step in the second functional, once it is predicted to gain under 4 meV more in the first or 8 meV in the second, and that gain is counted. One that runs out of steps may have up to 50 meV left. The size correction (after Kumagai and Oba) uses a static permittivity of 6.4 to 8.9 by axis.", "Only its likeliest places were calculated, so a lower one may have been missed. Only the nearest neighbours are listed, so longer bonds may be left out.", "The remaining notes are on the crystal's structure and ground state.", "The gap in r²SCAN is typically 20 to 30% too narrow, by our tests."], "caution": "Some of these results are doubtful; see the notes after them.", "structure": {"cell": {"a": 5.067, "b": 6.879, "c": 8.83, "beta": 124.1}, "sites": [["Ge", "2a", 0, 0, 0], ["Se", "4e", 0.3106, 0.1727, 0.7964], ["O", "4e", 0.1951, 0.0891, 0.242], ["O", "4e", 0.2882, 0.7128, 0.5872], ["O", "4e", 0.2839, 0.1604, 0.9828]], "relaxed_in": "r²SCAN", "starting_structure": "a calculated one from the Materials Project"}, "values": {"host_band_gap_eV": 5.83, "stable_charges": [1], "further_charges_may_be_stable": true, "transition_levels": []}, "ground_state": {"method": "r²SCAN", "program": "our DFT code", "energy_above_hull_meV_per_atom": 0, "magnetic_order": "none"}, "notes_on_the_results": {"notes": ["VASP then ran HSE06 on three of the defect's structures and on the perfect cell, with the atoms held. Those are the states that were stable in r²SCAN or might become so, and the hybrid hasn't tested any other charge. The valence-band top is the perfect cell's highest level, moved by r²SCAN's step from its k-point to the true top, and the gap of 5.8 eV is HSE06's by our DFT code.", "The study in r²SCAN has these doubts. A charge more negative than 0 would be unusual for this defect, and isn't counted. Whether a charge more negative than +1 is stable isn't known, since that turns on an energy that this method can't give. The hybrid ran only on its structures, so a level beside a charge of −1 isn't settled here either.", "As the Fermi level rises through the gap, the defect's charge seems to go from +1 to −1. (+1/−1) isn't settled, and came out 4.46 eV above the valence-band top and 1.37 eV below the conduction-band bottom. It takes more than one electron at once (negative U), and there the charge 0 lies 0.64 eV higher.", "Counting from the valence-band top, the study from r²SCAN's energies, in the same gap, has (+1/−1) at 4.36 eV. Not all of that study's levels are settled.", "At a charge of +1, it has 4 O at 2.00 to 2.31 Å. At a charge of −1, it has 3 O at 2.06 to 2.22 Å, and one Se atom has moved 1.1 Å away from it.", "At a charge of −1 the defect has more electrons than its kind usually holds. The extra electrons may be trapped on the host's atoms beside it, and no run shows whether they would be lower if trapped far away.", "HSE06 often makes so wide a gap too narrow, by a few tenths of an eV or, in the widest, by over 2 eV, so levels may lie further from one edge or both than is given, and one just inside the true gap may be missed."]}, "run_times": {"this_property": ["Our DFT code, r²SCAN single point (18 atoms, 40 k-points): 8 s on 4 vCPUs (AMD EPYC).", "Our DFT code, HSE06 single point with band energies (18 atoms, 24 k-points, bands at 5 k-points): 74 s on 16 vCPUs (AMD EPYC).", "Our DFT code, r²SCAN single point with band energies (18 atoms, 72 k-points, bands at 4 k-points): 12 s on 4 vCPUs (AMD EPYC).", "Our DFT code, r²SCAN DFPT Γ-point phonons, permittivity and Born charges with their ground state (18 atoms, 40 k-points, further k-points of its own for the field's response): 30 s on 16 vCPUs (AMD EPYC).", "pydefect, finite-size charge corrections, 9 runs: 2 to 3 s each on 4 vCPUs (AMD EPYC), summing to 24 s.", "Its runs, timed or not, include those on the perfect crystal, and the semilocal search for the defect's structures."]}}